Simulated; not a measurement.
{"formula": "CsPaAs2", "space_group": "R-3m", "property": "Bader charges", "method": {"name": "r²SCAN+rVV10, with Bader's analysis of the density", "program": "our DFT code", "known_error": "In our tests on over 100 crystals, our DFT code's and VASP's mean charges of an element differed by 0.01 e in the median, and by about 0.3 e at most, in perchlorates, where our DFT code's match a calculation with all the electrons."}, "notes": ["A Bader charge is not an oxidation state: in a salt it's usually smaller, and in an alloy it also counts how the atoms share the space.", "Our own script averages the atoms' charges, and gives any maximum of the density on a bond between two like atoms of a non-metal or metalloid to those atoms.", "The values leave out spin–orbit coupling.", "The remaining notes are on the crystal's structure and ground state.", "Few compounds of Pa have been made, so a missing competing phase is likelier than usual.", "The gap in r²SCAN+rVV10 is typically 20 to 30% too narrow, by our tests."], "values": {"mean_charges_e": {"Cs": 0.73, "Pa": 1.91, "As": -1.32}, "mean_basin_volumes_Å3": {"Cs": 38.3, "Pa": 22.0, "As": 35.4}}, "structure": {"cell": {"a": 4.27, "c": 24.914}, "sites": [["Cs", "3a", 0, 0, 0], ["Pa", "3b", 0, 0, 0.5], ["As", "6c", 0, 0, 0.2241]], "relaxed_in": "r²SCAN+rVV10", "starting_structure": "a calculated one from the Alexandria database"}, "ground_state": {"method": "r²SCAN+rVV10", "program": "our DFT code", "energy_above_hull_meV_per_atom": 0, "magnetic_order": "none"}, "run_times": {"this_property": ["Our DFT code, r²SCAN+rVV10 single point with Bader charges (4 atoms, 338 k-points): 26 s on 4 vCPUs (Intel Xeon)."]}}